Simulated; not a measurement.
{"formula": "KNaTeBr6", "space_group": "P312", "property": "orbital make-up of the electronic states", "method": {"name": "r²SCAN+rVV10, with Löwdin's projections of the states", "program": "our DFT code", "known_error": "In our tests on 61 crystals, our DFT code and VASP agreed within 0.05 eV on a centre and 1 point on a share nine times in ten, but another choice of orbitals often changes a share by 10 to 60% of itself, and typically moves a centre by 0.1 eV, or by 0.3 for an early metal's d and 0.7 for a metal's p."}, "notes": ["Our DFT code projects the states on free atoms' orbitals, made orthogonal by Löwdin's method, and our own script averages over energy, so counts and shares are approximate.", "A shell's centre is the mean energy of the middle 80% of its filled states, over all its element's atoms, and its marks are the means around their 10% and 90% points. Its count includes its share of the bonds, so a formally empty shell has one too.", "Energies are from the valence-band top, and states are counted down to −17 eV. A shell may have gaps between its marks, so its centre is a mean and needn't be a level. Weight in a distant band can pull a mark far out, and the centre too.", "The shares of the highest filled and the lowest empty state are means over any states that are degenerate with them. Those within 0.3 eV can differ, since a flatter band nearby can outweigh that state.", "The rest of the states lies in shells that aren't named, such as most elements' outer s, or in no orbital, as between the atoms. Most metals' empty p shells aren't projected on, so their neighbours' counts and shares take in part of that weight.", "These states are calculated without spin–orbit coupling, which would split Br 4p and Te 5p.", "The remaining notes are on the crystal's structure and ground state.", "The gap of a halide in r²SCAN+rVV10 is typically 25 to 35% too narrow, by our tests.", "With spin–orbit coupling a gap in r²SCAN+rVV10 is usually too narrow, so it needn't be nearer the real one than the gap without."], "structure": {"cell": {"a": 7.296, "c": 6.808}, "sites": [["K", "1a", 0, 0, 0], ["Na", "1d", "1/3", "2/3", 0.5], ["Te", "1f", "2/3", "1/3", 0.5], ["Br", "6l", 0.3763, 0.0194, 0.7336]], "relaxed_in": "r²SCAN+rVV10", "starting_structure": "a calculated one from the Alexandria database"}, "values": {"filled_shells": {"K 3p": {"electrons_per_atom": 6.0, "centre_eV": -12.09, "lower_mark_eV": -12.1, "upper_mark_eV": -12.1}, "Te 5s": {"electrons_per_atom": 2.0, "centre_eV": -10.64, "lower_mark_eV": -14.8, "upper_mark_eV": -1.9}, "Te 5p": {"electrons_per_atom": 2.8, "centre_eV": null, "lower_mark_eV": null, "upper_mark_eV": -4.1}, "Br 4p": {"electrons_per_atom": 5.5, "centre_eV": -1.28, "lower_mark_eV": -3.3, "upper_mark_eV": -0.4}}, "shares_within_0.3_eV_of_the_valence_band_top_percent": {"Br 4p": 86, "Te 5s": 13, "the rest": 1}, "shares_within_0.3_eV_of_the_conduction_band_bottom_percent": {"Te 5p": 49, "Br 4p": 42, "the rest": 9}, "shares_of_the_highest_filled_state_percent": {"Br 4p": 84, "Te 5s": 15, "the rest": 1}, "shares_of_the_lowest_empty_state_percent": {"Te 5p": 50, "Br 4p": 41, "the rest": 10}}, "ground_state": {"method": "r²SCAN+rVV10", "program": "our DFT code", "energy_above_hull_meV_per_atom": 42, "magnetic_order": "none"}, "notes_on_the_results": {"notes": ["Part of Te 5p lies far down, among the s bands, which pull its lower mark down to −11.3 eV, and can pull its centre too, which comes out at −4.56 eV, so neither is given as a value.", "The highest energy at which K 3p holds most of the states is −12.05 eV, and the next band begins 1.50 eV above that."]}, "run_times": {"this_property": ["Our DFT code, r²SCAN+rVV10 single point with density of states (9 atoms, 4×4×4 k-mesh, 648-point k-mesh for the density of states): 15 s on 16 vCPUs (Intel Xeon)."]}}